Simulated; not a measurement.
{"title": "On bare amorphous Al₂O₃, SO₂Cl₂ hands one Cl to one Al atom, while the rest of it bonds to an O atom", "sort": "barrier of a ligand's transfer to an oxide", "process": "A model of a step in thermal atomic layer etching. Materials and reagents are varied systematically, so this pair needn't be a known or workable etch.", "equation": "O* + SO₂Cl₂ → O–SO₂Cl* + Cl*", "notation": "A star marks what is bound to the surface. Each gas is the one written molecule, though some would condense or form dimers, as those of Al and Ga do strongly.", "surface": "bare amorphous Al₂O₃. The reacting atom is one of the top Al atoms, chosen for its low coordination. It starts with 3 O as neighbours. Only paths that hand the ligand to that atom were searched.", "series": [{"series": "On oxides, SO₂Cl₂ hands one Cl to a metal atom, while the rest of it bonds to an O atom", "what_changes": "the surface", "here": "bare amorphous Al₂O₃"}, {"series": "On bare amorphous Al₂O₃, a reagent hands one Cl to one Al atom, while the rest of it bonds to an O atom", "what_changes": "the reagent", "here": "SO₂Cl₂"}], "method": {"slab": "The slab was cut from a glass that the learned potential PET-MAD-S 1.6 quenched from the melt, and that r²SCAN+rVV10 relaxed to zero stress. Its lower part is held, and carries three split water molecules. That potential placed the water, and annealed the slab, and r²SCAN+rVV10 then chose among several forms. For this record DFT relaxed all but the 52 held atoms of the slab's 99 (Al₃₆H₆O₅₇), in a periodic cell of 10.36 by 10.70 Å at 90° (1.11 nm²) that is 27.5 Å high.", "dft": "Plane-wave PAW DFT, with a cutoff of 540 eV (around which the plane waves fade out), the Γ point alone, Gaussian smearing of 0.02 eV and a dipole correction. Each gas is one molecule in a box, at the same cutoff. Structures were converged on r²SCAN+rVV10's own forces, to 0.03 eV/Å unless a doubt says otherwise, by our optimiser, in which a learned potential only chooses the next point. Each energy is then a single point with a search for lower electronic states, magnetic ones included. The values in HSE06-D3(BJ), rev-vdW-DF2, RPBE and ωB97M-V are such single points on r²SCAN+rVV10's structures, and not those methods' own minima or saddles. RPBE has no dispersion term, so can put a state that dispersion binds, as it does a large adsorbed molecule, far too high.", "search": "Paths were searched with the potential PET-MAD (PET-MAD-S 1.6, learned from r²SCAN without spin), with D3(BJ) added. From 16 choices of reacting atoms it relaxed 220 poses with the bonds half made, tried to climb from 32 of them to saddles, and drove the bonds from 20 other starts, and found 26 paths, repeats included. The choices were of these sorts: S goes to a bridging O of the same Al atom; S goes to a bridging O that isn't bonded to that Al atom. 4 of the lowest paths were then tried in the DFT run that gave the path that was first chosen. Each saddle has a negative curvature in DFT, and was followed down on both sides. A lower path, or another reaction altogether, may exist. Any barrier between the gas and the path's start wasn't searched for in DFT.", "zero_point_terms": "They are harmonic, from the vibrations of 10 atoms at and around the reacting bonds, with all the others held.", "warnings": "The optimiser's points go through the program's interface for dynamics, which can warn of a trajectory's energy whenever the search jumps to an unrelated structure. A real change of electronic state at a given structure shows against its single point, and is then listed as a doubt."}, "known_errors": ["This sort of step hasn't been checked against measurements on surfaces.", "A search with twice the effort and another seed led DFT to a highest saddle or a product over 0.1 eV lower in 8 of 28 repeated cases (by up to 1.19 eV), and to another sort of outcome in 3. On bare oxides alone, it found a lower one in 4 of 7. A finer k-mesh changed 14 cases' energies by 0.003 eV on average (0.4% of their mean size), and by at most 0.01.", "Molecules and crystals passed our check of the changes between like cases, against measured or tabulated enthalpies, which include the vibrations that these energies lack. r²SCAN+rVV10's mean errors, with their shares of the enthalpies' mean size, were 0.17 eV (5%) for 19 sublimations of halides, 0.10 eV (9%) for 13 gaseous dimers and adducts, 0.31 eV (33%) for 9 gas reactions that each exchange two to four F for Cl (half of it from InF₃ alone) and 0.33 eV (35%) for 4 reactions that form gaseous acetylacetonates. In the first two groups its values mostly lie above the enthalpies. On r²SCAN+rVV10's structures the four shares were 4, 8, 50 and 52% in HSE06-D3(BJ); 11, 10, 39 and 46% in rev-vdW-DF2; 43, 42, 41 and 53% in RPBE; 4, 5, 35 and 24% in ωB97M-V.", "Energies are electronic ones, extrapolated to no smearing, with no zero-point, thermal or entropy terms and no spin–orbit coupling. They hold for this slab and coverage, and the slab's size wasn't varied for this case.", "Products in which the halogen has also taken the site of one of the surface's O weren't sought, so the series leave out the few that turned up. "], "doubts": ["This is one patch of 1.1 nm² of one glass, whose sites differ from each other and from other patches'.", "Some of these results are doubtful; see the notes after them."], "reacting_bonds": {"site_and_mechanism": "S goes to a bridging O of the same Al atom", "bonds_to_form": ["Cl104–Al88", "S100–O71"], "bonds_to_break": ["S100–Cl104"], "bonds_free_to_break_or_stay": ["O71–Al88"]}, "outcome": "Two saddles were found on the path. ", "values": [{"quantity": "barrier", "definition": "The energy of saddle 1 less that of the adsorbed complex. It's the path's largest rise from a minimum to a later saddle. The path itself starts 0.18 eV above the latter, and no barrier between those two was calculated. Each method takes its own largest such value, among the sound states that it calculated, so in RPBE it's from the adsorbed complex to saddle 2.", "eV": {"r²SCAN+rVV10": 0.45, "HSE06-D3(BJ)": 0.54, "rev-vdW-DF2": 0.36, "RPBE": 0.22, "ωB97M-V": 0.54}, "agreement": "The slab's 4 methods with dispersion span 0.18 eV, or 40% of r²SCAN+rVV10's value.", "zero_point_term_to_add_eV": {"r²SCAN+rVV10": -0.03}}, {"quantity": "saddle's energy from the gas", "definition": "The energy of saddle 1 less that of the reactants apart. It's negative where the saddle lies below the gas's level. Each method takes its own largest such value, among the sound states that it calculated, so in RPBE it's from the reactants apart to saddle 2.", "eV": {"r²SCAN+rVV10": -0.51, "HSE06-D3(BJ)": -0.51, "rev-vdW-DF2": -0.39, "RPBE": 0.4, "ωB97M-V": -0.42}, "agreement": "The slab's 4 methods with dispersion agree on the sign, and span 0.12 eV, or 24% of r²SCAN+rVV10's value. RPBE, without dispersion, has the opposite sign to r²SCAN+rVV10.", "zero_point_term_to_add_eV": {"r²SCAN+rVV10": 0.02}}, {"quantity": "reverse barrier", "definition": "The energy of saddle 1 less that of the path's end. It's the largest such rise on the way back from the path's end. Each method takes its own largest such value, among the sound states that it calculated, so in RPBE it's from the path's end to saddle 2.", "eV": {"r²SCAN+rVV10": 2.05, "HSE06-D3(BJ)": 2.25, "rev-vdW-DF2": 1.79, "RPBE": 1.91, "ωB97M-V": 2.23}, "agreement": "The slab's 4 methods with dispersion span 0.46 eV, or 22% of r²SCAN+rVV10's value.", "zero_point_term_to_add_eV": {"r²SCAN+rVV10": -0.02}}, {"quantity": "largest rise", "definition": "Each method's own largest rise from one state to a later one, between the reactants and the products, among the states that it calculated. In r²SCAN+rVV10 it's from the adsorbed complex to saddle 1.", "eV": {"r²SCAN+rVV10": 0.45, "HSE06-D3(BJ)": 0.54, "rev-vdW-DF2": 0.36, "RPBE": 0.4, "ωB97M-V": 0.54}, "agreement": "The slab's 4 methods with dispersion span 0.18 eV, or 40% of r²SCAN+rVV10's value.", "zero_point_term_to_add_eV": {"r²SCAN+rVV10": -0.03}}, {"quantity": "adsorption energy", "definition": "The energy of the adsorbed complex less that of the reactants apart. It's negative where the gas binds. That state is a chemically bound adduct, with S100–O71 formed. Only places near the reacting sites were searched.", "eV": {"r²SCAN+rVV10": -0.96, "HSE06-D3(BJ)": -1.05, "rev-vdW-DF2": -0.75, "RPBE": 0.19, "ωB97M-V": -0.96}, "agreement": "The slab's 4 methods with dispersion agree on the sign, and span 0.30 eV, or 31% of r²SCAN+rVV10's value. RPBE, without dispersion, has the opposite sign to r²SCAN+rVV10.", "zero_point_term_to_add_eV": {"r²SCAN+rVV10": 0.05}}, {"quantity": "reaction energy, with a halogen in the site of an O", "definition": "The energy of the path's end less that of the reactants apart. It's negative where the step releases energy. The product is the minimum in which this path ends, and may not be the lowest.", "eV": {"r²SCAN+rVV10": -2.56, "HSE06-D3(BJ)": -2.76, "rev-vdW-DF2": -2.18, "RPBE": -1.5, "ωB97M-V": -2.65}, "agreement": "The slab's 4 methods with dispersion agree on the sign, and span 0.58 eV, or 23% of r²SCAN+rVV10's value. RPBE, without dispersion, has the same sign as r²SCAN+rVV10.", "zero_point_term_to_add_eV": {"r²SCAN+rVV10": 0.05}}, {"quantity": "reaction energy to the lowest product found", "definition": "The same equation's energy, to a product that DFT relaxed from a given start, which was adapted from a like gas's structure on this face. No path to that product is given. This case's series take this value. Its route or site: S goes to a bridging O of the same Al atom. In it O71 is bonded to S100, Al88 and Al89; Al88 is bonded to O82, O61, O71, O50 and O56; S100 is bonded to O102, O101, O71, Cl103 and Al89; Cl104 is bonded to Al75. In that product the ligand is mainly on another metal atom than the reacting one.", "eV": {"r²SCAN+rVV10": -3.14, "HSE06-D3(BJ)": -3.3, "rev-vdW-DF2": -2.79, "RPBE": -1.95, "ωB97M-V": -3.36}, "agreement": "The slab's 4 methods with dispersion agree on the sign, and span 0.57 eV, or 18% of r²SCAN+rVV10's value. RPBE, without dispersion, has the same sign as r²SCAN+rVV10."}], "rate_constants": {"about": "log₁₀ of rates in s⁻¹ over one saddle at one site, by harmonic transition-state theory. Each takes its method's energies, and r²SCAN+rVV10's quantum vibrations of the atoms that the zero-point terms cover, with those under 50 cm⁻¹ raised to that. The spread is that of the methods with dispersion. It isn't the whole error, since tunnelling, other paths, anharmonic motion and the other atoms' entropy are left out. None is given where a barrier is too low for the theory, or from a molecule that the method binds by under 3kT. They haven't been checked against measurements, and aren't rates of growth or etching.", "tables": [{"of": "From the gas over saddle 1. It's for a free site and an ideal gas at 1 Torr, and holds while adsorbed molecules mostly desorb again. None is given where they would mostly fill the site. In RPBE another of the path's rises is larger, so there the step can be slower than this.", "rates": [{"celsius": 150, "log10_per_second": {"r²SCAN+rVV10": null, "HSE06-D3(BJ)": null, "rev-vdW-DF2": 3.9, "RPBE": -4.5, "ωB97M-V": 4.1}}, {"celsius": 250, "log10_per_second": {"r²SCAN+rVV10": 4.3, "HSE06-D3(BJ)": 4.2, "rev-vdW-DF2": 3.1, "RPBE": -3.6, "ωB97M-V": 3.4}, "spread_in_decades": 1.2}, {"celsius": 350, "log10_per_second": {"r²SCAN+rVV10": 3.6, "HSE06-D3(BJ)": 3.6, "rev-vdW-DF2": 2.7, "RPBE": -3.0, "ωB97M-V": 2.8}, "spread_in_decades": 0.9}]}, {"of": "From the adsorbed complex over saddle 1. The molecule can desorb instead, so this doesn't rank gases by how readily they react.", "rates": [{"celsius": 150, "log10_per_second": {"r²SCAN+rVV10": 8.0, "HSE06-D3(BJ)": 6.8, "rev-vdW-DF2": 9.0, "RPBE": null, "ωB97M-V": 6.9}, "spread_in_decades": 2.2}, {"celsius": 250, "log10_per_second": {"r²SCAN+rVV10": 9.0, "HSE06-D3(BJ)": 8.1, "rev-vdW-DF2": 9.8, "RPBE": null, "ωB97M-V": 8.1}, "spread_in_decades": 1.7}, {"celsius": 350, "log10_per_second": {"r²SCAN+rVV10": 9.7, "HSE06-D3(BJ)": 8.9, "rev-vdW-DF2": 10.4, "RPBE": null, "ωB97M-V": 8.9}, "spread_in_decades": 1.5}]}, {"of": "Backwards from the path's end over saddle 1. In RPBE another of the path's rises is larger, so there the step can be slower than this.", "rates": [{"celsius": 150, "log10_per_second": {"r²SCAN+rVV10": -12.3, "HSE06-D3(BJ)": -14.7, "rev-vdW-DF2": -9.2, "RPBE": -9.5, "ωB97M-V": -14.5}, "spread_in_decades": 5.5}, {"celsius": 250, "log10_per_second": {"r²SCAN+rVV10": -7.7, "HSE06-D3(BJ)": -9.6, "rev-vdW-DF2": -5.2, "RPBE": -5.4, "ωB97M-V": -9.5}, "spread_in_decades": 4.4}, {"celsius": 350, "log10_per_second": {"r²SCAN+rVV10": -4.5, "HSE06-D3(BJ)": -6.2, "rev-vdW-DF2": -2.4, "RPBE": -2.6, "ωB97M-V": -6.0}, "spread_in_decades": 3.8}]}]}, "notes": ["Where two minima follow each other on the path, the saddle between them wasn't located. They can differ in conformation or in bonding.", "No saddle was located between intermediate 2 and the path's end. But a chain of 32 DFT points joins them, in steps of at most 0.45 Å for an atom and 0.15 Å for a bond, and in r²SCAN+rVV10 its top lies at -1.14 eV, against -0.51 eV for saddle 1."], "states": {"about": "All of these are r²SCAN+rVV10's, unless a key names another method. An atom's number is its place in the cell, and a bonded neighbour is any atom within about 1.3 times the sum of the covalent radii, which at a saddle can be a mere contact. Energies count from the surface before the step, with any arriving gas far away. An imaginary wavenumber is from DFT's curvature along a direction that the optimiser's model gave, so its size is a lower limit. Stiff vibrations are the harmonic ones above 1300 cm⁻¹, of the atoms around the reacting bonds alone. A slab's gap and edges are those of the whole thin slab at its k-points, surface states and underside included, so they aren't the material's own. Where a molecule has no bound empty level, its LUMO is a state of its box. The dipole is the whole cell's, and is positive where its positive end is on top. A bond is called parted once it's over a fifth longer than at first, so its atoms can still be bonded neighbours.", "in_order": [{"state": "the surface before the step", "is": "a minimum", "lengths_Å": {"O71–Al88": 1.67}, "bonded_neighbours_Å": {"O71": "Al88 1.67, Al89 1.77", "Al88": "O71 1.67, O82 1.67, O61 1.76"}, "bader_charges_e": {"O71": -1.68, "Al88": 2.54}, "gap_eV": {"r²SCAN+rVV10": 4.33, "HSE06-D3(BJ)": 5.39}, "band_edges_from_the_vacuum_eV": {"r²SCAN+rVV10": {"highest_filled": -7.2, "lowest_empty": -2.87}, "HSE06-D3(BJ)": {"highest_filled": -8.03, "lowest_empty": -2.64}}, "dipole_e_Å": -0.65}, {"state": "the arriving gas", "is": "a molecule of SO₂Cl₂", "lengths_Å": {"S100–Cl104": 2.03}, "stiff_vibrations_per_cm": [1442], "bonded_neighbours_Å": {"S100": "O102 1.42, O101 1.42, Cl104 2.03, Cl103 2.03", "Cl104": "S100 2.03"}, "bader_charges_e": {"S100": 2.97, "Cl104": -0.21}, "homo_lumo_gap_eV": {"r²SCAN+rVV10": 4.77, "HSE06-D3(BJ)": 5.97}}, {"state": "the adsorbed complex", "is": "a minimum off the path, the lowest that was found with the gas whole, which may lie at another site", "energy_eV": -0.96, "lengths_Å": {"S100–Cl104": 2.06, "O102–Al88": 1.87, "S100–O71": 1.72}, "bonded_neighbours_Å": {"O71": "S100 1.72, Al88 1.78, Al89 1.95", "Al88": "O82 1.67, O61 1.76, O71 1.78, O102 1.87, S100 2.61", "S100": "O101 1.48, O102 1.53, O71 1.72, Cl104 2.06, Cl103 2.12, Al88 2.61, Al89 2.77", "O102": "S100 1.53, Al88 1.87", "Cl104": "S100 2.06"}, "bader_charges_e": {"O71": -1.42, "Al88": 2.58, "S100": 2.83, "O102": -1.38, "Cl104": -0.18, "sum over the atoms from the gas": -0.34}, "gap_eV": {"r²SCAN+rVV10": 3.01, "HSE06-D3(BJ)": 4.28}, "dipole_e_Å": -0.79, "other_bonds_since_the_reactants": "Al88–S100, Al88–O102, Al89–S100 and Al89–O101 formed"}, {"state": "the path's start", "is": "a minimum", "energy_eV": -0.78, "lengths_Å": {"Cl104–Al88": 3.83, "S100–O71": 3.15, "S100–Cl104": 1.98, "O71–Al88": 1.69}, "other_bonds_since_the_reactants": "Al88–O102 formed"}, {"state": "saddle 1", "is": "a saddle", "energy_eV": -0.51, "lengths_Å": {"Cl104–Al88": 3.92, "S100–O71": 2.17, "S100–Cl104": 2.06, "O71–Al88": 1.73}, "angles_deg": {"S100–Cl104–Al88": 41, "O71–Al88–Cl104": 38, "Cl104–S100–O71": 82, "Al88–O71–S100": 88}, "imaginary_wavenumber_per_cm": 65, "stiff_vibrations_per_cm": [1347], "bonded_neighbours_Å": {"O71": "Al88 1.73, Al89 1.82", "Al88": "O82 1.68, O71 1.73, O61 1.77, O102 1.91, S100 2.73", "S100": "O101 1.42, O102 1.49, Cl104 2.06, Cl103 2.08, Al88 2.73", "Cl104": "S100 2.06"}, "bader_charges_e": {"O71": -1.51, "Al88": 2.58, "S100": 2.84, "Cl104": -0.17, "sum over the atoms from the gas": -0.21}, "gap_eV": {"r²SCAN+rVV10": 2.56, "HSE06-D3(BJ)": 3.79}, "dipole_e_Å": -0.54, "other_bonds_since_the_reactants": "Al88–O102 formed"}, {"state": "intermediate 1", "is": "a minimum", "energy_eV": -0.61, "lengths_Å": {"Cl104–Al88": 4.04, "S100–O71": 1.78, "S100–Cl104": 2.2, "O71–Al88": 1.79}, "other_bonds_since_the_reactants": "Al88–S100, Al88–O102 and Al89–Cl104 formed"}, {"state": "saddle 2", "is": "a saddle", "energy_eV": -0.59, "lengths_Å": {"Cl104–Al88": 4.19, "S100–O71": 1.73, "S100–Cl104": 2.33, "O71–Al88": 1.81}, "angles_deg": {"S100–Cl104–Al88": 33, "O71–Al88–Cl104": 24, "Cl104–S100–O71": 80, "Al88–O71–S100": 94}, "imaginary_wavenumber_per_cm": 37, "stiff_vibrations_per_cm": [1320], "bonded_neighbours_Å": {"O71": "S100 1.73, Al88 1.81, Al89 1.94", "Al88": "O82 1.67, O61 1.75, O71 1.81, O102 1.83, S100 2.59", "S100": "O101 1.42, O102 1.54, O71 1.73, Cl103 2.13, Cl104 2.33, Al88 2.59", "Cl104": "S100 2.33, Al89 2.45"}, "bader_charges_e": {"O71": -1.37, "Al88": 2.58, "S100": 2.91, "Cl104": -0.4, "sum over the atoms from the gas": -0.38}, "gap_eV": {"r²SCAN+rVV10": 1.97, "HSE06-D3(BJ)": 3.15}, "dipole_e_Å": -0.89, "other_bonds_since_the_reactants": "Al88–O102 and Al89–Cl104 formed"}, {"state": "intermediate 2", "is": "a minimum", "energy_eV": -1.18, "lengths_Å": {"Cl104–Al88": 4.72, "S100–O71": 1.55, "S100–Cl104": 3.2, "O71–Al88": 1.86}, "stiff_vibrations_per_cm": [1415], "bonded_neighbours_Å": {"O71": "S100 1.55, Al88 1.86, Al89 2.26", "Al88": "O82 1.65, O61 1.73, O71 1.86, O102 1.87, S100 2.48", "S100": "O101 1.41, O102 1.50, O71 1.55, Cl103 1.98, Al88 2.48", "Cl104": "Al89 2.25"}, "bader_charges_e": {"O71": -1.47, "Al88": 2.58, "S100": 3.41, "Cl104": -0.83, "sum over the atoms from the gas": -0.26}, "gap_eV": {"r²SCAN+rVV10": 3.28, "HSE06-D3(BJ)": 4.38}, "dipole_e_Å": -0.7, "other_bonds_since_the_reactants": "Al88–S100, Al88–O102 and Al89–Cl104 formed, and O71–Al89 parted"}, {"state": "the path's end", "is": "a minimum", "energy_eV": -2.56, "lengths_Å": {"Cl104–Al88": 2.2, "S100–O71": 1.52, "S100–Cl104": 4.44, "O71–Al88": 1.78}, "stiff_vibrations_per_cm": [1410], "bonded_neighbours_Å": {"O71": "S100 1.52, Al88 1.78", "Al88": "O82 1.68, O71 1.78, O61 1.78, Cl104 2.20", "S100": "O101 1.42, O102 1.43, O71 1.52, Cl103 2.06", "Cl104": "Al88 2.20, Al89 2.40"}, "bader_charges_e": {"O71": -1.49, "Al88": 2.57, "S100": 3.57, "Cl104": -0.83, "sum over the atoms from the gas": -0.24}, "gap_eV": {"r²SCAN+rVV10": 4.46, "HSE06-D3(BJ)": 5.53}, "dipole_e_Å": -1.17, "other_bonds_since_the_reactants": "Al89–Cl104 formed, and O71–Al89 parted"}]}, "structures": {"about": "Positions in Å of the reacting groups and the atoms that hold them, with the vacuum along +z. The minima and saddles are r²SCAN+rVV10's. The slab is periodic in its plane, so two bonded atoms may be printed a cell apart.", "the path's start": "O61 11.07 5.57 14.83; O71 8.77 6.77 16.13; O82 11.50 8.16 15.46; Al88 10.43 6.91 15.82; Al89 7.73 5.74 15.14; S100 10.31 6.16 18.82; O101 9.52 7.18 19.37; O102 11.10 6.38 17.62; Cl103 11.67 5.55 20.17; Cl104 9.24 4.51 18.56", "saddle 1": "O61 11.07 5.56 14.85; O71 8.74 6.83 16.06; O82 11.52 8.15 15.46; Al88 10.46 6.90 15.84; Al89 7.68 5.71 15.11; S100 9.09 6.91 18.20; O101 8.53 8.21 18.21; O102 10.47 6.59 17.72; Cl103 9.51 6.60 20.21; Cl104 7.71 5.38 18.18", "saddle 2": "O61 11.09 5.57 14.87; O71 8.80 6.85 16.12; O82 11.55 8.19 15.42; Al88 10.60 6.91 15.88; Al89 7.61 5.64 15.18; S100 8.91 6.86 17.85; O101 8.43 8.15 18.20; O102 10.43 6.67 17.69; Cl103 9.00 5.85 19.73; Cl104 7.00 5.57 17.56", "the path's end": "O61 11.09 5.59 14.90; O71 11.19 6.08 17.78; O82 11.62 8.13 15.63; Al88 10.79 6.77 16.19; Al89 7.60 5.60 15.01; S100 12.37 5.18 18.15; O101 12.62 5.23 19.54; O102 13.43 5.37 17.21; Cl103 11.57 3.32 17.76; Cl104 8.65 7.06 16.60"}, "notes_on_the_results": {"doubts": ["In the adsorbed complex, from which the barrier counts, the S is already bonded to O71. This path only forms that bond at saddle 1, so the complex first has to undo it. "]}, "run_times": ["search for a molecule's low forms with the learned potential OrbMol-v2 (5 atoms): 14 s on 8 vCPUs (AMD EPYC).", "search for the step's paths with the learned potential PET-MAD and D3(BJ) (104 atoms): 5,372 s on 16 vCPUs (Intel Xeon).", "r²SCAN+rVV10 relaxation, with the learned potential PET-MAD choosing the steps, 12 runs (99 to 104 atoms): 42 to 110 s each on 16 vCPUs (AMD EPYC, AMD EPYC 9755, Intel Xeon, Intel Xeon 6975P-C).", "r²SCAN+rVV10 single point, with a search for lower electronic states, 21 runs (99 to 104 atoms): 38 to 175 s each on 16 vCPUs (AMD EPYC, AMD EPYC 9755, Intel Xeon, Intel Xeon 6975P-C).", "r²SCAN+rVV10 relaxation of a molecule in the DFT code, with the learned potential PET-MAD choosing the steps (5 atoms): 28 s on 8 vCPUs (AMD EPYC).", "r²SCAN+rVV10 single point of a molecule in the DFT code, with a search for lower electronic states (5 atoms): 22 s on 8 vCPUs (AMD EPYC).", "r²SCAN+rVV10 search for saddles and their ends in the DFT code, with the learned potential PET-MAD choosing the steps (104 atoms): 1,031 s on 16 vCPUs (AMD EPYC).", "search for the lowest product with the learned potential PET-MAD and D3(BJ) (104 atoms): 616 s on 16 vCPUs (AMD EPYC).", "rev-vdW-DF2 single point, with a search for lower electronic states, 2 runs (99 to 104 atoms): 49 to 89 s each on 16 vCPUs (Intel Xeon).", "RPBE single point, with a search for lower electronic states, 2 runs (99 to 104 atoms): 18 to 19 s each on 16 vCPUs (AMD EPYC).", "HSE06-D3(BJ) single point, with a search for lower electronic states (104 atoms): 159 s on 16 vCPUs (Intel Xeon).", "ωB97M-V single point, with a search for lower electronic states (104 atoms): 383 s on 16 vCPUs (AMD EPYC).", "rev-vdW-DF2 single point of a molecule in the DFT code, with a search for lower electronic states (5 atoms): 23 s on 8 vCPUs (AMD EPYC).", "RPBE single point of a molecule in the DFT code, with a search for lower electronic states (5 atoms): 12 s on 8 vCPUs (AMD EPYC).", "HSE06-D3(BJ) single point of a molecule in the DFT code, with a search for lower electronic states (5 atoms): 20 s on 8 vCPUs (AMD EPYC).", "ωB97M-V single point of a molecule in the DFT code, with a search for lower electronic states (5 atoms): 39 s on 8 vCPUs (AMD EPYC).", "HSE06-D3(BJ) single point, with a search for lower electronic states (99 atoms): 15 s on one H200.", "ωB97M-V single point, with a search for lower electronic states (99 atoms): 17 s on one H200.", "rev-vdW-DF2 single points on 3 structures in the DFT code, with a search for lower electronic states (104 atoms): 108 s on 16 vCPUs (AMD EPYC).", "RPBE single points on 3 structures in the DFT code, with a search for lower electronic states (104 atoms): 61 s on 16 vCPUs (AMD EPYC).", "HSE06-D3(BJ) single points on 3 structures in the DFT code, with a search for lower electronic states (104 atoms): 559 s on 16 vCPUs (Intel Xeon).", "ωB97M-V single points on 3 structures in the DFT code, with a search for lower electronic states (104 atoms): 1,223 s on 16 vCPUs (AMD EPYC).", "r²SCAN+rVV10 force constants by finite differences in the DFT code, 8 runs (99 to 104 atoms): 350 to 827 s each on 16 vCPUs (AMD EPYC, AMD EPYC 9755, Intel Xeon).", "r²SCAN+rVV10 force constants by finite differences in the DFT code (5 atoms): 74 s on 8 vCPUs (AMD EPYC).", "r²SCAN+rVV10 search for a saddle and its ends in the DFT code, with the learned potential PET-MAD choosing the steps, 2 runs (104 atoms): 318 to 399 s each on 16 vCPUs (AMD EPYC 9755).", "r²SCAN+rVV10 chain of points between two minima in the DFT code, with the learned potential PET-MAD choosing the steps (104 atoms): 472 s on 16 vCPUs (AMD EPYC 9755).", "rev-vdW-DF2 single points on 5 structures in the DFT code, with a search for lower electronic states (104 atoms): 408 s on 16 vCPUs (AMD EPYC 9755).", "RPBE single points on 5 structures in the DFT code, with a search for lower electronic states (104 atoms): 175 s on 16 vCPUs (AMD EPYC 9755).", "HSE06-D3(BJ) single points on 5 structures in the DFT code, with a search for lower electronic states (104 atoms): 62 s on one H100.", "ωB97M-V single points on 5 structures in the DFT code, with a search for lower electronic states (104 atoms): 110 s on one H100."]}